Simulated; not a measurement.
{"material": "amorphous Sc₁O₀.₉₁N₀.₃₉ on monolayer WSe₂", "family": "amorphous insulators on monolayer channels", "design": {"channel": "WSe2", "host": "Sc", "guest": null, "share": 0.1, "nitrogen": 0.3}, "what": "one periodic stack of amorphous Sc₁O₀.₉₁N₀.₃₉ and monolayer WSe₂, with two interfaces", "formula": "Sc57W12H8N23O55Se24", "method": "A stack is periodic, with one perfect trigonal prismatic sheet of 12 formula units between the two faces of a film of the insulator. The film was melted and quenched alone by the learned potential PET-MAD, with every mass set to 25 u, and four hydrogens on each face, which extra anions balance (two H₂O in an oxide). Restraints kept it within 21 Å, the anions apart, and each hydrogen on an anion near its face. That potential, with D3's dispersion, laid the sheet on the film and set the stack's height. Then r²SCAN+rVV10 relaxed its atoms for up to about eight steps at Γ, and r²SCAN at one other k-point lined up the sheet and the film's middle by the potentials at their atoms. The insulator's edges are medians over 6 cells of the glass alone, which PET-MAD quenched and r²SCAN relaxed. They are from PBE0 with 1/ε∞ of exact exchange, in one snapshot of PET-MAD's zero-point and 300 K vibrations. The sheet is cut from the 2H crystal, as r²SCAN+rVV10 relaxes that. Its edges are the free sheet's in HSE06, each moved as spin–orbit coupling moves r²SCAN's. The code is our DFT code, but for the crystal, the spin–orbit shifts and the glass's ε∞, which are VASP's.", "check_against_measurements": {"summary": "This method failed its check, against 20 barriers for holes by photoemission on MoS₂ and WS₂ of one or more layers. A change of insulator was 1.31 eV off (root mean square), where 0.5 was allowed and predicting no change gives 1.28. The values were 1.0 eV off, and the worst, one each of TiO₂ and ZnO, 2.5 eV. Three changes of channel on silica were 0.95 eV off, against 0.57. Six conduction edges by internal photoemission were from 0.4 eV too low to 1.4 eV too high. These figures are from before hydrogen was tethered to the anions in the melt. The channel's gap, which the barrier for electrons subtracts, is unchecked, as are the density, the permittivity and the bonds.", "properties": {}}, "caveats": ["The barriers rest on the dipoles of the film's faces, which the potential and the assumed amount of hydrogen set, and the standard errors leave that out. The potential feels no long-range field, and nothing keeps a film unpolarised. So a stack's barriers are for the film's middle, between faces whose own can differ by 2 eV. An insulator that is grown on a sheet may meet it quite differently, and its screening of the sheet's gap isn't included.", "A stack has a gap if r²SCAN gives it over 0.3 eV at its one k-point. The others are averaged in, and the mean is unsound if they are the majority.", "By our own rule, a cell is partly crystallised if its cations' strongest Bragg peak is over half a perfect crystal's. Glassy ones have 0.15 to 0.4 of it, and some lie between.", "The hybrid's gaps of these glasses can miss those of real films by about 2 eV either way. Silica's is 9.9 eV against a measured 8.9 (Afanas'ev and Stesmans, 2000).", "The quick quench leaves defects in some films, such as molecules of water, or silicon with under four anions."], "this_stack": {"electron_barrier_ev": 1.798, "hole_barrier_ev": 0.407, "r2scan_gap_at_one_k_point_ev": 1.313}, "mean_of_all_stacks": {"electron_barrier_ev": 1.882, "hole_barrier_ev": 0.324, "percent_with_a_gap": 100.0}, "partly_crystallised": false, "strongest_bragg_peak_of_the_cations": 0.215, "closest_pair_across_without_hydrogen": {"atoms": "Se–O", "angstrom": 2.82}, "hydrogens_on_no_anion": 0, "quench_ps": 15.0, "structure_from_learned_potential": {"lattice_angstrom": [[11.424, 0.0, 0.0], [-5.712, 9.894, 0.0], [0.0, 0.0, 23.597]], "sites_fractional": [["W", 0.1449, 0.6501, 0.0545], ["Se", 0.8091, 0.3167, 0.9834], ["Se", 0.8099, 0.3181, 0.1255], ["W", 0.3094, 0.9848, 0.0552], ["Se", 0.9775, 0.6511, 0.9839], ["Se", 0.9788, 0.6507, 0.1231], ["W", 0.1428, 0.151, 0.055], ["Se", 0.8033, 0.8097, 0.9879], ["Se", 0.8108, 0.8164, 0.1253], ["W", 0.3087, 0.483, 0.0553], ["Se", 0.9753, 0.1505, 0.9847], ["Se", 0.9749, 0.1503, 0.1243], ["W", 0.4763, 0.8169, 0.0557], ["Se", 0.1441, 0.4834, 0.9839], ["Se", 0.1418, 0.4832, 0.1256], ["W", 0.4748, 0.3157, 0.055], ["Se", 0.1426, 0.9851, 0.9848], ["Se", 0.1425, 0.9842, 0.1257], ["W", 0.6384, 0.6461, 0.057], ["Se", 0.3093, 0.317, 0.9842], ["Se", 0.3088, 0.3163, 0.1257], ["W", 0.8078, 0.983, 0.0549], ["Se", 0.4761, 0.6499, 0.9853], ["Se", 0.4732, 0.6491, 0.1266], ["W", 0.6437, 0.1511, 0.0547], ["Se", 0.3112, 0.8189, 0.9853], ["Se", 0.3092, 0.8176, 0.126], ["W", 0.809, 0.4823, 0.0544], ["Se", 0.4758, 0.1495, 0.9843], ["Se", 0.4772, 0.1507, 0.1253], ["W", 0.9776, 0.8178, 0.0549], ["Se", 0.641, 0.483, 0.9852], ["Se", 0.6418, 0.4802, 0.1258], ["W", 0.9754, 0.318, 0.0546], ["Se", 0.6417, 0.9824, 0.9842], ["Se", 0.6432, 0.9848, 0.1257], ["Sc", 0.2885, 0.6533, 0.472], ["N", 0.9051, 0.929, 0.8763], ["O", 0.4584, 0.6661, 0.5257], ["O", 0.9869, 0.8202, 0.5527], ["Sc", 0.5655, 0.6862, 0.449], ["Sc", 0.8448, 0.8662, 0.5117], ["O", 0.563, 0.4889, 0.7304], ["O", 0.8571, 0.6121, 0.3416], ["Sc", 0.8408, 0.9221, 0.3748], ["O", 0.4142, 0.2346, 0.7998], ["N", 0.767, 0.0306, 0.3242], ["O", 0.6996, 0.3263, 0.7507], ["O", 0.0876, 0.172, 0.8244], ["O", 0.026, 0.0425, 0.4972], ["O", 0.941, 0.3728, 0.6362], ["Sc", 0.6235, 0.7903, 0.7577], ["N", 0.4636, 0.8704, 0.6201], ["O", 0.8453, 0.3303, 0.3499], ["Sc", 0.8765, 0.0514, 0.8174], ["Sc", 0.1157, 0.3725, 0.8149], ["Sc", 0.8042, 0.7366, 0.8398], ["O", 0.6029, 0.4711, 0.2973], ["O", 0.0268, 0.2949, 0.4243], ["Sc", 0.9596, 0.2285, 0.3379], ["Sc", 0.3621, 0.485, 0.7029], ["Sc", 0.6462, 0.1454, 0.3565], ["Sc", 0.0677, 0.7515, 0.4848], ["Sc", 0.3714, 0.9778, 0.4214], ["O", 0.9457, 0.1173, 0.6756], ["Sc", 0.204, 0.7236, 0.8533], ["O", 0.1284, 0.4262, 0.3316], ["O", 0.09, 0.0179, 0.6361], ["N", 0.5427, 0.5511, 0.6097], ["O", 0.6649, 0.8005, 0.2414], ["Sc", 0.9111, 0.9226, 0.6883], ["Sc", 0.5241, 0.4776, 0.8158], ["N", 0.3602, 0.5894, 0.4046], ["N", 0.3208, 0.2473, 0.685], ["O", 0.2562, 0.2508, 0.5639], ["Sc", 0.9586, 0.4387, 0.4237], ["O", 0.679, 0.9715, 0.7873], ["O", 0.7073, 0.7975, 0.6733], ["N", 0.6673, 0.7314, 0.3568], ["Sc", 0.0605, 0.4594, 0.5663], ["Sc", 0.485, 0.5407, 0.3364], ["O", 0.5456, 0.4973, 0.4164], ["O", 0.8242, 0.5701, 0.2328], ["Sc", 0.2423, 0.2218, 0.769], ["O", 0.9556, 0.8159, 0.4242], ["Sc", 0.0567, 0.7526, 0.3558], ["N", 0.427, 0.8718, 0.4805], ["Sc", 0.1466, 0.231, 0.6381], ["O", 0.012, 0.2306, 0.5733], ["Sc", 0.0907, 0.2432, 0.4968], ["Sc", 0.452, 0.3051, 0.4448], ["Sc", 0.5436, 0.0794, 0.6343], ["O", 0.2493, 0.7927, 0.7743], ["O", 0.2493, 0.4527, 0.6295], ["O", 0.2376, 0.926, 0.867], ["Sc", 0.1603, 0.023, 0.5529], ["N", 0.8057, 0.5482, 0.6156], ["O", 0.9456, 0.5261, 0.7299], ["O", 0.7271, 0.9012, 0.4512], ["Sc", 0.8479, 0.997, 0.2491], ["O", 0.2502, 0.2472, 0.4484], ["N", 0.9254, 0.8901, 0.2896], ["O", 0.6772, 0.1365, 0.5596], ["O", 0.7348, 0.5067, 0.8462], ["O", 0.4163, 0.6586, 0.2931], ["Sc", 0.7652, 0.4286, 0.2966], ["N", 0.4823, 0.1825, 0.3911], ["O", 0.9224, 0.7528, 0.6882], ["Sc", 0.2277, 0.3785, 0.3929], ["N", 0.0262, 0.1735, 0.2612], ["N", 0.6102, 0.674, 0.8238], ["O", 0.7956, 0.4647, 0.4467], ["Sc", 0.6633, 0.1287, 0.7617], ["O", 0.3632, 0.7152, 0.8685], ["Sc", 0.7713, 0.6951, 0.2843], ["Sc", 0.3593, 0.4776, 0.5619], ["O", 0.3299, 0.4257, 0.7969], ["Sc", 0.1331, 0.0267, 0.4262], ["N", 0.3065, 0.1021, 0.2585], ["Sc", 0.758, 0.6042, 0.417], ["N", 0.1379, 0.6756, 0.5515], ["Sc", 0.3585, 0.8166, 0.6982], ["Sc", 0.2465, 0.6216, 0.3361], ["N", 0.1176, 0.6496, 0.4164], ["Sc", 0.1189, 0.0643, 0.2983], ["O", 0.1451, 0.3477, 0.7282], ["Sc", 0.0033, 0.7074, 0.6129], ["Sc", 0.7108, 0.2885, 0.4985], ["O", 0.9897, 0.7496, 0.819], ["N", 0.2238, 0.9504, 0.4847], ["N", 0.7179, 0.6726, 0.4925], ["O", 0.1769, 0.0085, 0.7621], ["N", 0.8948, 0.2579, 0.7935], ["O", 0.5506, 0.0944, 0.8378], ["O", 0.4351, 0.6867, 0.7149], ["N", 0.207, 0.9589, 0.3582], ["O", 0.0688, 0.5194, 0.8371], ["N", 0.5517, 0.3299, 0.5209], ["Sc", 0.053, 0.7287, 0.7413], ["N", 0.4499, 0.0426, 0.7184], ["Sc", 0.8715, 0.4337, 0.8035], ["Sc", 0.4335, 0.2594, 0.5938], ["O", 0.3377, 0.3391, 0.3372], ["O", 0.2003, 0.4569, 0.5105], ["Sc", 0.3639, 0.0232, 0.8015], ["O", 0.6194, 0.2382, 0.2877], ["N", 0.3482, 0.0525, 0.5968], ["O", 0.4683, 0.9378, 0.3418], ["O", 0.6804, 0.1398, 0.4435], ["O", 0.0365, 0.0938, 0.3719], ["Sc", 0.3147, 0.9371, 0.2936], ["O", 0.1783, 0.7389, 0.2956], ["Sc", 0.952, 0.2815, 0.7091], ["Sc", 0.51, 0.2815, 0.7221], ["O", 0.9174, 0.3789, 0.5088], ["O", 0.1775, 0.8054, 0.669], ["Sc", 0.5751, 0.8357, 0.3172], ["Sc", 0.6729, 0.5269, 0.5503], ["Sc", 0.8271, 0.1276, 0.6043], ["Sc", 0.3272, 0.871, 0.5566], ["O", 0.7413, 0.9313, 0.5669], ["Sc", 0.6996, 0.6126, 0.6695], ["Sc", 0.252, 0.0214, 0.6763], ["O", 0.589, 0.2847, 0.6445], ["O", 0.8585, 0.892, 0.7704], ["Sc", 0.4565, 0.2587, 0.3116], ["Sc", 0.6314, 0.9849, 0.4958], ["O", 0.734, 0.1544, 0.6775], ["Sc", 0.0865, 0.9502, 0.8403], ["Sc", 0.7916, 0.3967, 0.666], ["Sc", 0.568, 0.7679, 0.6047], ["H", 0.0925, 0.2586, 0.2399], ["H", 0.9128, 0.6131, 0.2159], ["H", 0.3278, 0.1315, 0.2171], ["H", 0.5945, 0.752, 0.2137], ["H", 0.7229, 0.4807, 0.8858], ["H", 0.4372, 0.7017, 0.8588], ["H", 0.5616, 0.0349, 0.8634], ["H", 0.9227, 0.9655, 0.9165]]}, "structure_after_r2scan": {"lattice_angstrom": [[11.424, 0.0, 0.0], [-5.712, 9.894, 0.0], [0.0, 0.0, 23.597]], "sites_fractional": [["W", 0.0853, 0.5733, 0.0519], ["Se", 0.7513, 0.2412, 0.9824], ["Se", 0.7482, 0.2417, 0.1252], ["W", 0.2504, 0.9082, 0.0537], ["Se", 0.9175, 0.5739, 0.9815], ["Se", 0.9199, 0.5729, 0.1216], ["W", 0.084, 0.0741, 0.0553], ["Se", 0.7484, 0.7377, 0.9825], ["Se", 0.7509, 0.7387, 0.1236], ["W", 0.2503, 0.4068, 0.0537], ["Se", 0.917, 0.0795, 0.9863], ["Se", 0.9133, 0.0722, 0.1248], ["W", 0.4173, 0.741, 0.0521], ["Se", 0.0837, 0.4049, 0.9823], ["Se", 0.0856, 0.4101, 0.125], ["W", 0.4163, 0.2397, 0.0539], ["Se", 0.0849, 0.9095, 0.9837], ["Se", 0.0832, 0.9056, 0.1254], ["W", 0.5825, 0.5726, 0.0534], ["Se", 0.2489, 0.2388, 0.9832], ["Se", 0.2509, 0.2415, 0.1253], ["W", 0.7479, 0.9051, 0.0533], ["Se", 0.4162, 0.5729, 0.9819], ["Se", 0.4173, 0.5753, 0.124], ["W", 0.5843, 0.0744, 0.0529], ["Se", 0.2501, 0.7427, 0.9824], ["Se", 0.2506, 0.74, 0.1235], ["W", 0.7496, 0.4068, 0.0529], ["Se", 0.4169, 0.074, 0.9824], ["Se", 0.4182, 0.0731, 0.1242], ["W", 0.9176, 0.7406, 0.053], ["Se", 0.5811, 0.4056, 0.9826], ["Se", 0.584, 0.4072, 0.1246], ["W", 0.9167, 0.2443, 0.0553], ["Se", 0.5845, 0.9077, 0.9814], ["Se", 0.582, 0.9068, 0.1235], ["Sc", 0.3022, 0.6747, 0.471], ["N", 0.9065, 0.9249, 0.8781], ["O", 0.4739, 0.6852, 0.5272], ["O", 0.0023, 0.8396, 0.5529], ["Sc", 0.5826, 0.7111, 0.4505], ["Sc", 0.8599, 0.8907, 0.515], ["O", 0.575, 0.5049, 0.7308], ["O", 0.8712, 0.6345, 0.3424], ["Sc", 0.8573, 0.9462, 0.3779], ["O", 0.4279, 0.2505, 0.7993], ["N", 0.7829, 0.0552, 0.326], ["O", 0.7159, 0.3468, 0.7519], ["O", 0.0913, 0.1699, 0.8236], ["O", 0.0413, 0.0625, 0.4965], ["O", 0.9571, 0.3841, 0.6359], ["Sc", 0.6378, 0.8038, 0.755], ["N", 0.4802, 0.8927, 0.6189], ["O", 0.8594, 0.3561, 0.3513], ["Sc", 0.8842, 0.0593, 0.8195], ["Sc", 0.133, 0.3867, 0.8203], ["Sc", 0.8126, 0.7398, 0.8376], ["O", 0.6193, 0.4969, 0.297], ["O", 0.0393, 0.3159, 0.4227], ["Sc", 0.9743, 0.2535, 0.338], ["Sc", 0.4029, 0.505, 0.6863], ["Sc", 0.6612, 0.1729, 0.3578], ["Sc", 0.0794, 0.7698, 0.4846], ["Sc", 0.39, 0.0008, 0.4225], ["O", 0.963, 0.1379, 0.6778], ["Sc", 0.2172, 0.7433, 0.8519], ["O", 0.1463, 0.4483, 0.3302], ["O", 0.1051, 0.0355, 0.6361], ["N", 0.5453, 0.5571, 0.6144], ["O", 0.6818, 0.8291, 0.2419], ["Sc", 0.9303, 0.941, 0.6892], ["Sc", 0.5279, 0.4869, 0.8177], ["N", 0.3762, 0.6119, 0.404], ["N", 0.3376, 0.271, 0.684], ["O", 0.2703, 0.2669, 0.5627], ["Sc", 0.9733, 0.4621, 0.4248], ["O", 0.6927, 0.9849, 0.784], ["O", 0.7279, 0.8129, 0.6727], ["N", 0.6846, 0.7565, 0.3585], ["Sc", 0.0784, 0.4764, 0.5668], ["Sc", 0.5011, 0.5661, 0.3371], ["O", 0.565, 0.5237, 0.4169], ["O", 0.8435, 0.6008, 0.2322], ["Sc", 0.2538, 0.2424, 0.7699], ["O", 0.9707, 0.8373, 0.4238], ["Sc", 0.0722, 0.7744, 0.356], ["N", 0.4433, 0.893, 0.481], ["Sc", 0.1595, 0.2463, 0.6367], ["O", 0.0265, 0.2458, 0.5726], ["Sc", 0.1004, 0.2609, 0.4951], ["Sc", 0.4682, 0.3303, 0.4433], ["Sc", 0.5594, 0.1012, 0.6341], ["O", 0.2645, 0.8071, 0.7729], ["O", 0.2601, 0.466, 0.625], ["O", 0.2418, 0.9412, 0.8654], ["Sc", 0.1773, 0.0446, 0.5522], ["N", 0.8217, 0.5634, 0.616], ["O", 0.9668, 0.532, 0.7294], ["O", 0.7434, 0.9247, 0.4532], ["Sc", 0.8621, 0.0204, 0.2513], ["O", 0.2651, 0.2693, 0.4485], ["N", 0.9418, 0.9142, 0.2893], ["O", 0.6956, 0.162, 0.5615], ["O", 0.7399, 0.5172, 0.8482], ["O", 0.4368, 0.6858, 0.2931], ["Sc", 0.78, 0.4551, 0.2964], ["N", 0.4995, 0.2082, 0.3896], ["O", 0.9391, 0.7675, 0.6891], ["Sc", 0.2425, 0.4009, 0.3932], ["N", 0.0399, 0.1963, 0.2589], ["N", 0.6211, 0.6861, 0.8209], ["O", 0.8214, 0.4995, 0.4528], ["Sc", 0.6808, 0.1473, 0.7627], ["O", 0.3884, 0.758, 0.8712], ["Sc", 0.7857, 0.7205, 0.2862], ["Sc", 0.3714, 0.4916, 0.557], ["O", 0.3301, 0.4234, 0.8184], ["Sc", 0.1489, 0.049, 0.426], ["N", 0.3203, 0.1235, 0.2581], ["Sc", 0.7765, 0.6312, 0.4189], ["N", 0.1514, 0.6933, 0.5509], ["Sc", 0.3761, 0.8355, 0.6973], ["Sc", 0.2623, 0.6442, 0.335], ["N", 0.1353, 0.672, 0.4158], ["Sc", 0.1334, 0.0876, 0.298], ["O", 0.1668, 0.3658, 0.7345], ["Sc", 0.0202, 0.7261, 0.6118], ["Sc", 0.7284, 0.3117, 0.5009], ["O", 0.0007, 0.755, 0.8158], ["N", 0.238, 0.9693, 0.4843], ["N", 0.7317, 0.6965, 0.4958], ["O", 0.1916, 0.0274, 0.7599], ["N", 0.9054, 0.2716, 0.7959], ["O", 0.5599, 0.0999, 0.8379], ["O", 0.4586, 0.7067, 0.7067], ["N", 0.2226, 0.9814, 0.3588], ["O", 0.0873, 0.5365, 0.8395], ["N", 0.5661, 0.3539, 0.5207], ["Sc", 0.0693, 0.737, 0.7393], ["N", 0.4635, 0.0624, 0.7181], ["Sc", 0.8881, 0.4494, 0.8048], ["Sc", 0.4489, 0.2811, 0.5944], ["O", 0.3567, 0.3634, 0.3392], ["O", 0.2148, 0.4753, 0.5076], ["Sc", 0.3758, 0.0428, 0.8011], ["O", 0.6364, 0.2642, 0.287], ["N", 0.3639, 0.0731, 0.5964], ["O", 0.4848, 0.9632, 0.3433], ["O", 0.6906, 0.1624, 0.4456], ["O", 0.0527, 0.1177, 0.3716], ["Sc", 0.3301, 0.9608, 0.2955], ["O", 0.1942, 0.7627, 0.295], ["Sc", 0.9775, 0.3078, 0.7126], ["Sc", 0.5256, 0.2987, 0.7228], ["O", 0.9352, 0.3943, 0.5088], ["O", 0.1953, 0.8231, 0.6677], ["Sc", 0.5918, 0.8633, 0.3203], ["Sc", 0.688, 0.5469, 0.5513], ["Sc", 0.8448, 0.1517, 0.6072], ["Sc", 0.3411, 0.8901, 0.5567], ["O", 0.7554, 0.9531, 0.5695], ["Sc", 0.7207, 0.6289, 0.6717], ["Sc", 0.2672, 0.0387, 0.6759], ["O", 0.6037, 0.3046, 0.6449], ["O", 0.8776, 0.9059, 0.7717], ["Sc", 0.4731, 0.2839, 0.3106], ["Sc", 0.6471, 0.0082, 0.4982], ["O", 0.7491, 0.178, 0.679], ["Sc", 0.0898, 0.9616, 0.8354], ["Sc", 0.8071, 0.4074, 0.6668], ["Sc", 0.5803, 0.7868, 0.6065], ["H", 0.1119, 0.2856, 0.242], ["H", 0.9396, 0.6534, 0.2255], ["H", 0.3397, 0.1522, 0.2167], ["H", 0.5987, 0.771, 0.222], ["H", 0.7263, 0.4842, 0.8868], ["H", 0.4505, 0.7289, 0.8585], ["H", 0.5606, 0.0252, 0.8569], ["H", 0.9171, 0.9403, 0.9203]]}, "definitions": "The barrier for holes is the channel's valence edge less the insulator's, and that for electrons is the insulator's conduction edge less the channel's. By our own rule, the glass's valence edge passes over one filled level for every 20 anions, which in oxides usually puts it 0.2 to 0.7 eV under the highest, and with nitrogen can put it further. Its conduction edge passes over up to as many empty levels that are spread over fewer than ten atoms.", "run_times": ["r²SCAN and HSE06 on the channel in our DFT code, 2 runs (3 to 12 atoms): 24 to 45 s each on 16 vCPUs (AMD EPYC, Intel Xeon).", "melt, quench and vibrations of the glass with PET-MAD, 6 runs (106 atoms): 2,208 to 2,354 s each on 4 vCPUs (AMD EPYC).", "r²SCAN relaxation of the glass in our DFT code, 6 runs (106 atoms): 88 to 335 s each on 16 vCPUs (AMD EPYC, Intel Xeon).", "levels of the glass in our DFT code, once with HSE06 and twice with dielectric-dependent PBE0, 6 runs (106 atoms): 229 to 548 s each on 16 vCPUs (AMD EPYC, Intel Xeon).", "melt and quench of the film with PET-MAD, 16 runs (143 atoms): 2,053 to 2,684 s each on 4 vCPUs (AMD EPYC).", "relaxation of the sheet on the film with PET-MAD and D3, 16 runs (179 atoms): 189 to 720 s each on 4 vCPUs (AMD EPYC).", "r²SCAN+rVV10 relaxation of the stack in our DFT code, 16 runs (179 atoms): 80 to 306 s each on 16 vCPUs (AMD EPYC, Intel Xeon)."]}